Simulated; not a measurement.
{"formula": "C16H16N2O2Pd", "space_group": "P2_1/c", "property": "electric field gradients and quadrupole couplings", "method": {"name": "r²SCAN+rVV10", "program": "dft", "known_error": "In our tests on 74 crystals, 83 quadrupole couplings of various elements lay typically 10% from the measured ones, and within 25% four times in five, though small ones can be far off."}, "notes": ["The gradients are for atoms at rest. Vzz is the tensor's principal value of largest size. A coupling is the size of eQVzz/h, for the isotope's tabulated quadrupole moment Q (Stone, IAEA, INDC(NDS)-0833, 2021). A site's number counts its element's sites in the structure's order.", "Our tests had no ²H, and no ¹⁴N in a molecule. Where water or a CH₃, NH₃ or NH₄ group turns, a measured coupling is an average, and can be far smaller.", "The remaining notes are on the crystal's structure and ground state.", "In a crystal of molecules, the gap in r²SCAN+rVV10 was typically 35 to 45% narrower than by G₀W₀ in our tests."], "caution": "Some of these results are doubtful; see the notes after them.", "values": {"sites": {"N": {"Vzz_1e21_V_per_m2": -3.37, "asymmetry": 0.72, "Vzz_axis": "at 57° to its shortest bond (to C)", "isotope": "14N", "quadrupole_coupling_size_MHz": 1.67, "highest_NQR_line_MHz": 1.55}, "H1": {"Vzz_1e21_V_per_m2": 2.9, "asymmetry": 0.15, "isotope": "2H", "quadrupole_coupling_size_MHz": 0.201, "highest_NQR_line_MHz": 0.158}, "H2": {"Vzz_1e21_V_per_m2": 2.84, "asymmetry": 0.07, "isotope": "2H", "quadrupole_coupling_size_MHz": 0.197, "highest_NQR_line_MHz": 0.151}, "H3": {"Vzz_1e21_V_per_m2": 2.76, "asymmetry": 0.08, "isotope": "2H", "quadrupole_coupling_size_MHz": 0.191, "highest_NQR_line_MHz": 0.147}, "H4": {"Vzz_1e21_V_per_m2": 2.82, "asymmetry": 0.04, "isotope": "2H", "quadrupole_coupling_size_MHz": 0.195, "highest_NQR_line_MHz": 0.148}, "H5": {"Vzz_1e21_V_per_m2": 2.88, "asymmetry": 0.05, "isotope": "2H", "quadrupole_coupling_size_MHz": 0.199, "highest_NQR_line_MHz": 0.152}, "H6": {"Vzz_1e21_V_per_m2": 2.79, "asymmetry": 0.02, "isotope": "2H", "quadrupole_coupling_size_MHz": 0.193, "highest_NQR_line_MHz": 0.146}, "H7": {"Vzz_1e21_V_per_m2": 2.8, "asymmetry": 0.03, "isotope": "2H", "quadrupole_coupling_size_MHz": 0.194, "highest_NQR_line_MHz": 0.147}, "H8": {"Vzz_1e21_V_per_m2": 2.96, "asymmetry": 0.08, "isotope": "2H", "quadrupole_coupling_size_MHz": 0.205, "highest_NQR_line_MHz": 0.158}, "Pd": {"Vzz_1e21_V_per_m2": null}, "C1": {"Vzz_1e21_V_per_m2": -2.9, "asymmetry": 0.93}, "C2": {"Vzz_1e21_V_per_m2": -0.41, "asymmetry": 0.9}, "C3": {"Vzz_1e21_V_per_m2": 2.6, "asymmetry": 0.33}, "C4": {"Vzz_1e21_V_per_m2": -3.16, "asymmetry": 0.87}, "C5": {"Vzz_1e21_V_per_m2": -3.11, "asymmetry": 0.94}, "C6": {"Vzz_1e21_V_per_m2": 3.6, "asymmetry": 0.17}, "C7": {"Vzz_1e21_V_per_m2": 2.0, "asymmetry": 0.23}, "C8": {"Vzz_1e21_V_per_m2": 0.61, "asymmetry": 0.7}, "O": {"Vzz_1e21_V_per_m2": 11.1, "asymmetry": 0.38, "isotope": "17O", "quadrupole_coupling_size_MHz": 6.86, "highest_NQR_line_MHz": 2.0}}}, "structure": {"cell": {"a": 10.07, "b": 5.77, "c": 13.227, "beta": 120.8}, "sites": [["N", "4e", 0.1205, 0.1928, 0.9432], ["H", "4e", 0.1096, 0.1555, 0.6895], ["H", "4e", 0.1158, 0.6978, 0.8144], ["H", "4e", 0.2947, 0.5481, 0.511], ["H", "4e", 0.3514, 0.1699, 0.7175], ["H", "4e", 0.3714, 0.5575, 0.8581], ["H", "4e", 0.4438, 0.5995, 0.2775], ["H", "4e", 0.3954, 0.5229, 0.1336], ["H", "4e", 0.4636, 0.1687, 0.9573], ["Pd", "2a", 0, 0, 0], ["C", "4e", 0.0656, 0.101, 0.386], ["C", "4e", 0.0844, 0.5154, 0.1501], ["C", "4e", 0.16, 0.533, 0.858], ["C", "4e", 0.2024, 0.6276, 0.1471], ["C", "4e", 0.2598, 0.1169, 0.966], ["C", "4e", 0.3021, 0.0451, 0.3826], ["C", "4e", 0.3534, 0.2397, 0.9375], ["C", "4e", 0.3571, 0.5115, 0.1973], ["O", "4e", 0.1968, 0.6683, 0.6046]], "relaxed_in": "r²SCAN+rVV10", "starting_structure": "a measured one from the Crystallography Open Database"}, "ground_state": {"method": "r²SCAN+rVV10", "program": "dft", "energy_above_hull_meV_per_atom": 189, "magnetic_order": "none"}, "notes_on_the_results": {"notes": ["In 10²¹ V/m², Vzz comes out as −11.2 (asymmetry 0.55) at Pd. That isn't given as a value, since it's what is left of large parts that cancel, on which our codes have disagreed.", "By Löwdin's projections, N's p orbital along the axis of Vzz holds 1.45 electrons, and the two across it 1.24 each on average. These counts move charge from anions to cations, so they compare only between sites with like neighbours, and to about 0.03 electron. In our tests such counts followed large changes of a gradient, but not always those of about 10%.", "Where the asymmetry is near 1, Vzz's sign and axis say little.", "The remaining notes are on the crystal's structure and ground state.", "Its volume ends 8% smaller than in the measured structure from which it began. The calculation leaves out thermal and zero-point expansion."]}, "run_times": {"this_property": ["r²SCAN+rVV10 single point with electric field gradients (74 atoms, 72 k-points): 57 s on 16 vCPUs (Intel Xeon).", "r²SCAN+rVV10 single point (74 atoms, 72 k-points): 27 s on 16 vCPUs (AMD EPYC).", "Together these used 22 vCPU-minutes."]}}